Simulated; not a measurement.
{"property": "capture of carriers at a defect's level", "host": "monoclinic ZrO₂", "formula": "ZrO2", "space_group": "P2_1/c", "defect": "Bi on a site of Zr", "symbol": "Bi_Zr", "level": "(+1/0)", "series": ["Capture at the levels of Bi_Zr in monoclinic ZrO₂", "Capture at the (+1/0) level of Bi_Zr in monoclinic ZrO₂, alone and with a neighbouring defect", "Capture at the (+1/0) level of defects on a site of Zr in monoclinic ZrO₂", "Capture at the (+1/0) level of Bi on a cation's site, in several hosts"], "method": "Every value is calculated by DFT, and not measured, in our plane-wave PAW DFT code. Each is under its method's name: the screened hybrid HSE06; DD-r²SCAN, which is r²SCAN with a share of 1/ε∞ = 0.206 of unscreened exact exchange; the middle-range hybrid HISS; or plain r²SCAN, whose gap is too narrow. The cell has 144 sites, on r²SCAN's lattice, with one mean-value k-point and smooth cutoffs centred on 510 eV (HSE06 and HISS) and 540 eV (DD-r²SCAN and r²SCAN). Each charge's start came from a search of many sites, shapes and spins in r²SCAN and HSE06. HSE06 relaxed those starts. To find two states that a downhill path joins, one charge's structure is then given the other charge and relaxed. Each method relaxed both states at those spins, and followed each along the line through the minima, with closed shells kept unpolarised. Lower electronic states were searched for at both minima's structures, and not at the other points. The points take a looser SCF tolerance than the default, which moved a test's energy by under 0.2 meV. Where the carrier leaves its orbital on the defect, the difference of the two curves is extended as a straight line. Levels have Kumagai and Oba's correction (Phys. Rev. B 89, 195205), and count from that method's own band edges. The ions beyond the cell are added, as a second vibration that a point charge displaces, to the relaxation energies, Huang–Rhys factors, light, barriers and cross-sections. Cross-sections follow Alkauskas, Yan and Van de Walle (Phys. Rev. B 90, 075202), on each method's anharmonic curves. All take HSE06's electron–phonon coupling with the bands within 26 meV of the edge, uncorrected for the cell's charge, and a point charge's Sommerfeld factor at HSE06's harmonic mean mass. That analysis is by our own code. There is no spin–orbit coupling, dispersion term, vibrational entropy or narrowing of the gap by vibrations.", "lab_check": {"result": "This kind missed most of the marks that were set before it was compared with measurements. Only its levels passed. The figures are HSE06's, mostly for Si, Ge and GaN, and no gate oxide or silicon nitride was checked.", "levels": "Passed in HSE06 and DD-r²SCAN, and missed in the other two. 55 of 57 were found, and missed by 0.13 eV on average (10% of the gap), and by up to 0.67. DD-r²SCAN's missed by 0.13, HISS's by 0.18 and r²SCAN's by 0.28. Differences within a host missed by 0.14 eV, which is 90% of their mean size, though those over 0.2 eV had the right sign in 93% of pairs. The only three in oxides (Ga₂O₃ and ZnO) were all about 0.4 eV too shallow (34 to 71% of their depth). HSE06's gaps of GaN and AlN are 8% too narrow, and the other hybrids' 5 to 16% too wide. Oxides' gaps may be further off.", "relaxation_energies": "Missed. 20 were too large by 0.17 eV on average (53% of the measured mean), as an offset and not a factor, and the other hybrids' were larger still. In GaN about 0.07 eV of that comes from how the measured ones are defined. Changes within a host were good to 28%, and those over 0.1 eV had the right sign in 96% of pairs. Ten phonon energies were 37% too low, largely as they leave out the ions beyond the cell.", "light": "Missed. All 16 energies were too low, by 0.45 eV on average (17%; DD-r²SCAN's missed by 12% and HISS's by 11%) and by up to 1.3 in ZnO, though changes over 0.2 eV within a host all had the right sign. Ten widths in GaN were within 11% on average, but their order was unreliable.", "cross_sections": "Missed badly. 30 of 44 got a value. The 16 that release under three times their relaxation energy were off by a median factor of 10, and by up to 10⁵. The other 14 were off by a median factor of about 6,000, and by up to 10¹⁰ or more, nearly all too low, as were all 7 at attractive centres.", "barriers": "Missed. The cross-sections' own had a value for only 11, which missed by 0.02 eV on average, or as much as their size. Of the 16 classical barriers on the curves, 8 were under 0.1 eV, and the rest were 0.12 to 2.3 eV. So a high barrier or a small cross-section here doesn't show that the real capture is slow."}, "known_error": "A random sample, of 69 levels of 25 defects, was repeated in HSE06 in a cell about twice as large, at one k-point. In gaps over 2 eV the levels moved by 0.3% of the gap on average, the relaxation energies by 1.5% of their mean and the barriers by 5% of theirs. In narrower gaps those were 1.3%, 7% and 27%, the last mostly in a few cases. Cross-sections typically moved under twofold, but at worst by over 10⁵ (in Ge). By the later, fuller set of those repeats, about one in nine distances between the minima, and one in seven Huang–Rhys factors, moved by 10% or more. Searching 26 crossings in all coordinates changed their barriers by about 20% of their mean, and lowered 5 by over 0.1 eV. In a small cell, VASP's HSE06 repeated 172 sums of the two relaxation energies to 0.3% of their mean in the wider gaps, and to 0.5% in the narrower. In one more it ended in another electronic state, and was 55% higher. A barrier that rests on an extended curve is rough. Searching 47 defects again, with three times the random moves, found a state that was over 0.1 eV lower at 5 of their 154 stable charges (3%), all in oxides.", "definitions": "Q is the mass-weighted distance along the straight line from the higher charge's minimum (x = 0) to the lower's (x = 1). A charge's relaxation energy is its energy at the other's structure above its own minimum. Its phonon energy is from the cell's curvature along Q about that minimum, and its Huang–Rhys factor counts the phonons in its relaxation. A barrier on the curves is the least classical energy at which the two states meet, with the carrier at its band's edge. Tunnelling or a crossing off the line can make a real activation energy far lower, and a repulsive centre's field adds to it. Marcus's is (released − λ)²/4λ, for the mean relaxation energy λ, where the two are within twofold. A capture is inverted if it releases more than the final charge's relaxation energy. Light's energies are vertical ones, between the level and that band's edge. They're given where they lie in the gap and both charges keep the carrier on the defect, and don't show that it glows. A width is at half height, for a Gaussian. It takes one vibration along the line for all those in the cell, and so is narrower than they would give wherever soft and stiff ones both take part. A cross-section is for direct capture by many phonons alone, into one final structure, and is the coefficient over √(3kT/m), with the density-of-states mass. It leaves out capture through excited or hydrogen-like states, other vibrations, Auger capture and light, so a real one can be far larger. The carrier is taken to be in its band, though many oxides trap holes by themselves. A host's atom between the sites, with an empty site beside it, has sometimes just swung aside by about 1 Å, with its bonds whole. A small v is a vacancy.", "notes_with_values_in_HSE06_unless_they_name_another_method": ["In this host HSE06 traps a hole with no defect, about 0.18 eV from its band's edge. So a defect binds one only by as much as its level is deeper than that.", "Some of these results are doubtful; see the notes after them."], "band_gap_eV": {"HSE06": 5.29, "DD-r²SCAN": 6.01, "HISS": 6.14, "r²SCAN": 4.15}, "level_above_valence_band_eV": {"HSE06": 2.11, "DD-r²SCAN": 2.49, "HISS": 2.7, "r²SCAN": 1.4}, "distance_between_the_minima_u½Å": {"HSE06": 1.52, "DD-r²SCAN": 1.55, "HISS": 1.61, "r²SCAN": 1.43}, "longest_move_of_an_atom_Å": {"HSE06": 0.14, "DD-r²SCAN": 0.15, "HISS": 0.16, "r²SCAN": 0.13}, "part_of_each_relaxation_energy_from_ions_beyond_the_cell_eV": 0.27, "states": [{"charge": 1, "net_spin_μB": 0, "structure_in_HSE06": "One Bi lies on a 7-fold site of Zr, with 7 O at 2.06 to 2.34 Å.", "relaxation_energy_eV": {"HSE06": 1.03, "DD-r²SCAN": 1.08, "HISS": 1.19, "r²SCAN": 0.89}, "phonon_energy_meV": {"HSE06": 56, "DD-r²SCAN": 57, "HISS": 58, "r²SCAN": 54}, "Huang_Rhys_factor": {"HSE06": 17.0, "DD-r²SCAN": 17.0, "HISS": 19.0, "r²SCAN": 15.0}}, {"charge": 0, "net_spin_μB": 1, "structure_in_HSE06": "One Bi lies on a 7-fold site of Zr, with 7 O at 2.13 to 2.43 Å.", "relaxation_energy_eV": {"HSE06": 1.13, "DD-r²SCAN": 1.18, "HISS": 1.29, "r²SCAN": 0.99}, "phonon_energy_meV": {"HSE06": 54, "DD-r²SCAN": 54, "HISS": 55, "r²SCAN": 52}, "Huang_Rhys_factor": {"HSE06": 19.0, "DD-r²SCAN": 20.0, "HISS": 22.0, "r²SCAN": 17.0}}], "electron_capture": {"reaction": "Bi_Zr(+1) + e⁻ → Bi_Zr(0)", "centre": "attractive", "energy_released_eV": {"HSE06": 3.18, "DD-r²SCAN": 3.52, "HISS": 3.43, "r²SCAN": 2.75}, "barrier_rests_on_an_extended_curve_in": "HSE06, DD-r²SCAN and HISS", "Marcus's_barrier_eV": {"HSE06": 1.02, "DD-r²SCAN": 1.26, "HISS": 0.96, "r²SCAN": 0.87}, "emitted_light_eV": {"HSE06": 2.05, "DD-r²SCAN": 2.34, "HISS": 2.14, "r²SCAN": 1.76}, "its_width_at_0_K_eV": {"HSE06": 0.64, "DD-r²SCAN": 0.66, "HISS": 0.69, "r²SCAN": 0.6}, "absorbed_light_that_frees_the_carrier_eV": {"HSE06": 4.21, "DD-r²SCAN": 4.6, "HISS": 4.63, "r²SCAN": 3.64}, "doubts_on_the_cross_section": "An attractive centre often captures much faster through its hydrogen-like states.", "direct_multiphonon_cross_section_at_300_K_cm²": {"HSE06": 4.8e-21, "DD-r²SCAN": 1.2e-22, "HISS": 7.3e-21, "r²SCAN": 6.6e-20}, "its_range_among_the_hybrids_in_decades": 1.8, "in_HSE06": {"coupling_eV_per_u½Å": 0.027, "coupling_taken_at": "Bi_Zr(0)", "Sommerfeld_factor_at_300_K": 9.7, "coefficient_at_300_K_cm³_per_s": 3.2e-14, "cross_section_cm²": {"150 K": 2.2e-21, "450 K": 2.4e-20}, "its_activation_energy_near_300_K_eV": 0.08}}, "hole_capture": {"reaction": "Bi_Zr(0) + h⁺ → Bi_Zr(+1)", "centre": "neutral", "energy_released_eV": {"HSE06": 2.11, "DD-r²SCAN": 2.49, "HISS": 2.7, "r²SCAN": 1.4}, "barrier_on_the_curves_eV": {"r²SCAN": 0.09}, "Marcus's_barrier_eV": {"HSE06": 0.25, "DD-r²SCAN": 0.41, "HISS": 0.43, "r²SCAN": 0.06}, "emitted_light_eV": {"HSE06": 1.08, "DD-r²SCAN": 1.41, "HISS": 1.51, "r²SCAN": 0.51}, "its_width_at_0_K_eV": {"HSE06": 0.57, "DD-r²SCAN": 0.58, "HISS": 0.61}, "absorbed_light_that_frees_the_carrier_eV": {"HSE06": 3.24, "DD-r²SCAN": 3.67, "HISS": 4.0, "r²SCAN": 2.39}, "doubts_on_the_cross_section": "The coupling along the line is very weak, as it is where symmetry forbids it, so other vibrations, or a band just past the edge, may carry the capture. With the coupling at Bi_Zr(0) instead, HSE06 gives 3.9e-21 cm².", "direct_multiphonon_cross_section_at_300_K_cm²": {"HSE06": 6.7e-20, "DD-r²SCAN": 1.3e-21, "HISS": 8.8e-22, "r²SCAN": 7.2e-18}, "its_range_among_the_hybrids_in_decades": 1.9, "in_HSE06": {"coupling_eV_per_u½Å": 0.0022, "coupling_taken_at": "Bi_Zr(+1)", "Sommerfeld_factor_at_300_K": 1.0, "coefficient_at_300_K_cm³_per_s": 4.3e-13, "cross_section_cm²": {"150 K": 4.6e-20, "450 K": 1.4e-19}, "its_activation_energy_near_300_K_eV": 0.04}}, "agreement_between_methods": {"the_level_lies": {"in the gap's lower half": "HSE06, DD-r²SCAN, HISS and r²SCAN"}, "the_lower_barrier_on_the_curves_is": {"the hole's": "HSE06, DD-r²SCAN, HISS and r²SCAN"}, "the_electron's_capture_is": {"inverted": "HSE06, DD-r²SCAN, HISS and r²SCAN"}, "the_hole's_capture_is": {"inverted": "HSE06, DD-r²SCAN, HISS and r²SCAN"}, "range_of_λ_among_the_hybrids_as_percent_of_its_mean": 14}, "atoms_in_HSE06": {"orbital_that_takes_the_carrier": "By Löwdin's projections at x = 0.5 and one k-point, which can make like atoms differ, it has 31% on Bi1 (mostly s), 10% on O3 (mostly p), 8% on O1 (mostly p), 8% on O2 (mostly p), 7% on O4 (mostly p) and 6% on O5 (mostly p), and 2% on the half of the atoms that is furthest from the defect.", "bonds_and_near_distances_that_change_most_Å_from_+1_to_0": ["O3–Bi1 2.119 → 2.266", "O4–Bi1 2.135 → 2.279", "O6–Bi1 2.229 → 2.352", "O3–Zr1 2.348 → 2.237", "O7–Bi1 2.342 → 2.426", "O2–Bi1 2.068 → 2.133"], "columns": "atom | place at x = 0, in Å from the defect's middle | move to x = 1, in Å | moments at x = 0 and 1, in μB | Bader charges likewise", "nearest_atoms": ["Bi1 | 0.00 0.00 0.00 | 0.03 0.00 -0.01 | 0.00 0.22 | 2.71 2.34", "O1 | 1.74 1.08 0.28 | 0.08 0.02 0.03 | 0.00 0.11 | -1.25 -1.28", "O2 | 1.16 -1.52 -0.78 | 0.03 -0.09 -0.02 | 0.00 0.10 | -1.25 -1.28", "O3 | -0.69 1.42 -1.41 | -0.05 0.10 -0.09 | 0.00 0.13 | -1.28 -1.32", "O4 | -1.56 -1.13 0.92 | -0.07 -0.06 0.08 | 0.00 0.09 | -1.30 -1.34", "O5 | 0.76 -0.70 1.87 | 0.02 -0.01 0.06 | 0.00 0.07 | -1.28 -1.30", "O6 | -1.10 1.53 1.19 | -0.07 0.07 0.03 | 0.00 0.06 | -1.33 -1.35", "O7 | -1.16 -1.09 -1.72 | -0.04 -0.04 -0.05 | 0.00 0.06 | -1.34 -1.36", "Zr1 | 0.44 3.04 -2.68 | -0.02 -0.01 0.01 | 0.00 0.01 | 2.73 2.73"]}, "curves_in_HSE06": {"columns": "x | Q in u½Å | the cell's energy in eV above its own minimum, of Bi_Zr(+1) | of Bi_Zr(0). Brackets mark a point that the curve leaves out, as one charge's electrons are changing their state there or before it, and a dash one that wasn't obtained.", "points": ["-1.56 | -2.37 | 2.625 | (5.653)", "-1.18 | -1.79 | 1.422 | (4.285)", "-0.80 | -1.21 | 0.620 | 2.918", "-0.41 | -0.62 | 0.155 | 1.758", "0.00 | 0.00 | 0.000 | 0.858", "0.25 | 0.38 | 0.053 | 0.473", "0.50 | 0.76 | 0.204 | 0.206", "0.75 | 1.14 | 0.445 | 0.051", "1.00 | 1.52 | 0.765 | 0.000", "1.41 | 2.15 | 1.448 | 0.131", "1.89 | 2.87 | 2.419 | 0.584", "2.40 | 3.65 | (3.554) | 1.378", "2.97 | 4.51 | (4.731) | 2.546"]}, "host_crystal": {"primitive_cell_Å": ["5.1534 0.0000 -0.0098", "0.0000 5.2249 0.0000", "-0.8617 0.0000 5.2606"], "supercell_matrix": [[-1, -2, -1], [1, -2, 1], [-2, 1, 1]], "nearest_image_Å": 12.5, "means_over_directions_in_r²SCAN": {"optical_permittivity": 4.86, "static_permittivity": 20.1, "mean_longitudinal_optical_phonon_meV": 87}, "masses_of_one_band_and_valley_in_HSE06": {"electron": {"density_of_states": 3.1, "harmonic_mean": 1.4}, "hole": {"density_of_states": 3.3, "harmonic_mean": 2.6}}}, "notes_on_the_results": {"notes_with_values_in_HSE06_unless_they_name_another_method": ["Bi_Zr(0) is never the lowest charge (a negative U), by at least 0.13 eV: +1 and -1 are equal at 1.98 eV from the valence band's edge."]}, "run_times": ["HSE06 relaxation and search for lower electronic states in our DFT code, 3 runs (144 atoms): 24 to 28 s each on one H100.", "HSE06 in our DFT code: both charges' relaxations, the points of both curves, and the searches for lower electronic states (144 atoms): 170 s on one H100.", "HSE06 relaxation of the perfect supercell, and band edges in the primitive cell, in our DFT code (144 atoms): 16 s on one H200.", "HSE06 electron–phonon couplings with the band edges in our DFT code (144 atoms): 123 s on one H100.", "DD-r²SCAN in our DFT code: both charges' relaxations, the points of both curves, and the searches for lower electronic states (144 atoms): 231 s on one H100.", "DD-r²SCAN relaxation of the perfect supercell, and band edges in the primitive cell, in our DFT code (144 atoms): 24 s on one H200.", "HISS in our DFT code: both charges' relaxations, the points of both curves, and the searches for lower electronic states (144 atoms): 275 s on one H100.", "HISS relaxation of the perfect supercell, and band edges in the primitive cell, in our DFT code (144 atoms): 33 s on one H200.", "r²SCAN in our DFT code: both charges' relaxations, the points of both curves, and the searches for lower electronic states (144 atoms): 872 s on 32 vCPUs (AMD EPYC 9755).", "r²SCAN relaxation of the perfect supercell, and band edges in the primitive cell, in our DFT code (144 atoms): 12 s on 32 vCPUs (AMD EPYC)."]}